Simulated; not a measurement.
{"formula": "ZnFe2(AsO4)2(OH)2", "space_group": "P2_1/c", "property": "band gap and magnetic moments under pressure", "method": {"name": "r²SCAN+U (U = 2.5 eV on Fe), from cells of slightly less and more volume with the shape and atoms relaxed, at 0 K", "program": "dft", "known_error": "In our tests of r²SCAN on nine mostly stiff crystals without moments, the gap's dE/d ln V was on average 1.0 eV from the measured one and its dE/dP 7 meV per GPa, though a soft crystal's error per GPa can be many times that, and those tests say nothing of a magnet's slopes."}, "notes": ["The remaining notes are on the crystal's structure and ground state.", "In our tests on oxides, the gap in r²SCAN with a U missed measured ones by 0.5 eV on average, and was about as often too wide as too narrow.", "r²SCAN+U can choose the wrong magnetic order, or give one to a crystal that really has none."], "caution": "Some of these results are doubtful; see the notes after them.", "structure": {"cell": {"a": 6.67, "b": 7.648, "c": 9.798, "beta": 131.22}, "sites": [["Zn", "2a", 0, 0, 0], ["Fe", "4e", 0.4664, 0.1351, 0.738], ["H", "4e", 0.3834, 0.1227, 0.0417], ["As", "4e", 0.1064, 0.6244, 0.8652], ["O", "4e", 0.2062, 0.6158, 0.7453], ["O", "4e", 0.2123, 0.0561, 0.4925], ["O", "4e", 0.2293, 0.1346, 0.7893], ["O", "4e", 0.2236, 0.6911, 0.4917], ["O", "4e", 0.3868, 0.1167, 0.1431]], "relaxed_in": "r²SCAN+U (U = 2.5 eV on Fe)", "starting_structure": "a measured one from the Crystallography Open Database"}, "values": {"gap_slope_with_pressure_meV_per_GPa": null, "gap_slope_with_log_volume_eV": null, "least_direct_gap_slope_with_log_volume_eV": null, "log_moment_slope_with_log_volume": 0.06, "hydrostatic_bulk_modulus_GPa": 97.6}, "ground_state": {"method": "r²SCAN+U", "program": "dft", "energy_above_hull_meV_per_atom": 0, "band_gap_eV": 2.96, "magnetic_order": "antiferromagnetic"}, "notes_on_the_results": {"notes": ["With 2% less and more volume (steps of 0.02 in ln V), and the shape and atoms relaxed, in the same magnetic order, the pressure changes by +2.03 and −1.88 GPa, which is a bulk modulus of 97.6 GPa. Each 1% of volume changes a by 0.18%, b by 0.41% and c by 0.31%, and the angles too.", "The r²SCAN+U gap changes by +1 meV when squeezed and by −10 meV when stretched. Those make no single slope. The squeezed side alone gives a dE/d ln V of −0.06 eV and the stretched side −0.49, and neither counts as a result.", "The least direct gap changes by +6 meV when squeezed and by −14 meV when stretched. Those make no single slope. The squeezed side alone gives a dE/d ln V of −0.30 eV and the stretched side −0.70, and neither counts as a result.", "The integral of the spin density's size, which is 0.57 μB per atom, changes by −0.12% when squeezed and by +0.11% when stretched, so d ln m/d ln V is 0.06."]}, "run_times": {"this_property": ["r²SCAN+U relaxation in a fixed cell, 7 runs (68 atoms, 54 k-points, spin-polarised): from 66 s (2 steps) to 2.4 min (6 steps) on 16 vCPUs (AMD EPYC), summing to 13 min.", "r²SCAN+U single point with band energies, 3 runs (68 atoms, 54 k-points, spin-polarised): from 64 s to 71 s (both of those: bands at 27 k-points) on 16 vCPUs (AMD EPYC), summing to 3.4 min.", "Together these used 4.2 vCPU-hours."]}}